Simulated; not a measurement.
{"formula": "TlFeF3", "space_group": "Cmmm", "property": "dielectric response", "method": {"name": "r²SCAN+U (U = 2.5 eV on Fe) finite displacements for the vibrations and the Born charges, by forces and Berry phases, and HSE06 perturbation theory for the electronic permittivity, at 0 K, in its magnetic order", "program": "dft", "known_error": "In our tests of this method on magnetic insulators in which HSE06 gave a value, most of them with a U, the electronic permittivity was typically 5% from the measured one (12 crystals, whose mean errors reached 10%), and the static one typically 7% (15, many measured at room temperature, whose mean errors reached 21%)."}, "notes": ["Perturbation theory here doesn't take r²SCAN with spin, so the electronic permittivity is HSE06's, on the same structure.", "The indices and the reflectance, at normal incidence, hold well below the gap and above the vibrations, and the polarisability is by Clausius and Mossotti's relation. A single permittivity is a mean over directions, and the single index and the reflectance follow from the mean electronic permittivity. The principal indices are listed lowest first, and the birefringence is their spread.", "Tensors have x along a and y in the plane of a and b, and a Born tensor is that of the atom at its site's listed position, with a row for each direction of the field. An element's sites are numbered in the structure's order.", "The listed frequencies are harmonic, at Γ and transverse, with each degenerate set given once. Stability away from Γ wasn't calculated.", "The values leave out spin–orbit coupling.", "The remaining notes are on the crystal's structure and ground state.", "In our tests on five chlorides and bromides, the gap in r²SCAN with a U was up to 1.5 eV too narrow. We have tested no fluoride, whose gap may be several eV too narrow.", "With spin–orbit coupling a gap in r²SCAN+U is usually too narrow, so it needn't be nearer the real one than the gap without.", "r²SCAN+U can choose the wrong magnetic order, or give one to a crystal that really has none.", "With a U, an order of the d orbitals can distort a crystal far more than it really does."], "values": {"static_permittivity": 19.4, "electronic_permittivity": 3.13, "ionic_permittivity": 16.3, "refractive_index": 1.77, "principal_refractive_indices": [1.761, 1.764, 1.782], "birefringence": 0.022, "reflectance_below_the_gap": 0.077, "electronic_polarisability_Å3_per_formula_unit": 7.24, "static_permittivity_tensor": [[21.8, 0, 0], [0, 20.4, 0], [0, 0, 15.9]], "electronic_permittivity_tensor": [[3.18, 0, 0], [0, 3.1, 0], [0, 0, 3.11]], "born_charges_e": [{"site": "Tl", "mean": 1.88, "tensor": [[1.98, 0, 0], [0, 1.83, 0], [0, 0, 1.84]]}, {"site": "Fe", "mean": 2.43, "tensor": [[2.47, 0, 0], [0, 2.48, 0], [0, 0, 2.34]]}, {"site": "F1", "mean": -1.45, "tensor": [[-1.41, 0, 0], [0, -1.36, 0], [0, 0, -1.59]]}, {"site": "F2", "mean": -1.43, "tensor": [[-1.52, 0.2, 0], [0.15, -1.47, 0], [0, 0, -1.29]]}], "infrared_active_frequencies_cm-1": [65, 71, 76, 141, 144, 176, 183, 187, 360, 383, 406], "permittivity_that_each_adds": [4.11, 3.93, 2.68, 1.22, 0.37, 0.82, 1.31, 1.04, 0.28, 0.26, 0.25], "other_optical_frequencies_cm-1": [164], "highest_polar_longitudinal_frequency_cm-1": 471}, "structure": {"cell": {"a": 5.764, "b": 5.97, "c": 4.247}, "sites": [["Tl", "2a", 0, 0, 0], ["Fe", "2c", 0.5, 0, 0.5], ["F", "2b", 0.5, 0, 0], ["F", "4f", 0.25, 0.25, 0.5]], "relaxed_in": "r²SCAN+U (U = 2.5 eV on Fe)", "starting_structure": "a calculated one from the Materials Cloud three-dimensional crystals database, as copied in the data set Massive Atomic Diversity"}, "ground_state": {"method": "r²SCAN+U", "program": "dft", "energy_above_hull_meV_per_atom": 0, "magnetic_order": "antiferromagnetic"}, "notes_on_the_results": {"notes": ["Of the 16.3 that the ions add to the mean permittivity, 4.11 comes from the vibration at 65 cm⁻¹ (kinetic energy 42% F, 35% Tl and 23% Fe), 3.93 from that at 71 cm⁻¹ (43% F, 35% Tl and 23% Fe) and 2.68 from that at 76 cm⁻¹ (40% F, 35% Tl and 25% Fe). The polar vibrations' mean frequency, weighted by what each adds and taken over inverse squares, is 82 cm⁻¹.", "The lowest optical vibration's kinetic energy is 42% F, 35% Tl and 23% Fe, and the highest one's 82% F and 18% Fe.", "The structure's symmetry forbids piezoelectricity.", "For comparison, the crystal was relaxed again and calculated wholly in PBEsol, with a U of 3.5 eV on Fe. Its volume there is 0.9% smaller. Its gap on the k-mesh is then 2.43 eV. That gives a mean electronic permittivity of 3.53 and a static one of 22.9, with the lowest vibration at 58 cm⁻¹. That relaxation, and any run in PBEsol with phonons or Berry phases, count in this record's times, but not in its values.", "The remaining notes are on the crystal's structure and ground state.", "The crystal's relaxation began in space group Pm-3m with 5 atoms in the primitive cell, and didn't keep that symmetry."]}, "run_times": {"this_property": ["r²SCAN+U finite-difference Γ-point phonons with their ground state (10 atoms, 5×5×5 k-mesh, spin-polarised): 1.8 min on 16 vCPUs (AMD EPYC).", "r²SCAN+U single point with Berry-phase polarisation, 6 runs (10 atoms, 5×5×5 k-mesh, spin-polarised): 11 to 44 s each on 4 vCPUs (AMD EPYC), summing to 2.4 min.", "r²SCAN+U single point with Berry-phase polarisation, 3 runs (10 atoms, 5×5×5 k-mesh, spin-polarised): 23 to 30 s each on 16 vCPUs, summing to 79 s.", "HSE06 single point (10 atoms, 3×3×3 k-mesh, spin-polarised): 43 s on 16 vCPUs (AMD EPYC).", "HSE06 DFPT permittivity and Born charges with their ground state (10 atoms, 3×3×3 k-mesh, further k-points of its own for the field's response, spin-polarised): 2.5 min on 16 vCPUs (AMD EPYC).", "PBEsol+U single point, 4 runs (10 atoms, spin-polarised): from 3 s (48 k-points, light settings) to 7 s (4×4×4 k-mesh) on 4 vCPUs (AMD EPYC), summing to 22 s.", "PBEsol+U search for the lowest filling of the orbitals, 2 runs (10 atoms, 16 k-points, spin-polarised, light settings): 3 to 11 s each on 4 vCPUs (AMD EPYC).", "PBEsol+U relaxation (10 atoms, 4×4×4 k-mesh, spin-polarised, 6 steps): 8 s on 4 vCPUs (AMD EPYC).", "PBEsol+U relaxation (10 atoms, 300 k-points, spin-polarised, 2 steps): 8 s on 16 vCPUs (AMD EPYC).", "PBEsol+U single point with band energies (10 atoms, 300 k-points, bands at 93 k-points, spin-polarised): 8 s on 16 vCPUs (AMD EPYC).", "PBEsol+U single point with band energies, 2 runs (10 atoms, 300 k-points, spin-polarised): 12 s (bands at 32 k-points) and 14 s (bands at 30 k-points) on 4 vCPUs (AMD EPYC).", "PBEsol+U DFPT Γ-point phonons, permittivity and Born charges with their ground state (10 atoms, 5×5×5 k-mesh, 6×6×6 k-mesh for the field's response in a reduced basis, 8×8×8 k-mesh for the sum of the electric susceptibility, spin-polarised): 3.3 min on 16 vCPUs (AMD EPYC).", "Together these used 2.9 vCPU-hours."]}}